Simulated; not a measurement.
{"formula": "Ca3WO6", "space_group": "P2_1/c", "property": "orbital make-up of the electronic states", "method": {"name": "r²SCAN, with Löwdin's projections of the states", "program": "our DFT code", "known_error": "In our tests on 61 crystals, our DFT code and VASP agreed within 0.05 eV on a centre and 1 point on a share nine times in ten, but another choice of orbitals often changes a share by 10 to 60% of itself, and typically moves a centre by 0.1 eV, or by 0.3 for an early metal's d and 0.7 for a metal's p."}, "notes": ["Our DFT code projects the states on free atoms' orbitals, made orthogonal by Löwdin's method, and our own script averages over energy, so counts and shares are approximate.", "A shell's centre is the mean energy of the middle 80% of its filled states, over all its element's atoms, and its marks are the means around their 10% and 90% points. Its count includes its share of the bonds, so a formally empty shell has one too.", "What a shell has below the lowest energy that is counted, as in the 2s bands of N, O and F, is left out, so its count can be short.", "Energies are from the valence-band top, and states are counted down to −12 eV. A shell may have gaps between its marks, so its centre is a mean and needn't be a level. Weight in a distant band can pull a mark far out, and the centre too.", "The shares of the highest filled and the lowest empty state are means over any states that are degenerate with them. Those within 0.3 eV can differ, since a flatter band nearby can outweigh that state.", "The rest of the states lies in shells that aren't named, such as most elements' outer s, or in no orbital, as between the atoms. Most metals' empty p shells aren't projected on, so their neighbours' counts and shares take in part of that weight.", "The empty d shell of Ca is projected on for the shares, and not for the counts.", "The d shell of Ca is wide enough to take in part of the neighbours' states, so its weight in the filled states can be too high.", "These states are calculated without spin–orbit coupling, which would split W 5d.", "The remaining notes are on the crystal's structure and ground state.", "A real form can lie above another if it is made at high pressure or temperature. DFT can also misrank two forms, as r²SCAN puts rutile above anatase, and hcp Co above bcc.", "In a wide-gap oxide of Ti, V, Nb, Ta, Mo or W, the gap in r²SCAN is typically 0 to 15% below the measured edge of absorption, by our tests."], "caution": "The crystal's structure or ground state is in some doubt; see the notes after the results.", "structure": {"cell": {"a": 5.527, "b": 5.814, "c": 9.692, "beta": 124.47}, "sites": [["Ca", "2a", 0, 0, 0], ["Ca", "4e", 0.2265, 0.0585, 0.7431], ["W", "2d", 0.5, 0, 0.5], ["O", "4e", 0.1658, 0.1754, 0.4497], ["O", "4e", 0.2609, 0.7251, 0.4279], ["O", "4e", 0.3911, 0.0546, 0.2753]], "relaxed_in": "r²SCAN", "starting_structure": "a measured one from the Crystallography Open Database"}, "values": {"filled_shells": {"W 5d": {"electrons_per_atom": 3.0, "centre_eV": -3.89, "lower_mark_eV": -4.3, "upper_mark_eV": -3.3}, "O 2p": {"electrons_per_atom": 5.1, "centre_eV": -1.77, "lower_mark_eV": -4.0, "upper_mark_eV": -0.3}}, "shares_within_0.3_eV_of_the_valence_band_top_percent": {"O 2p": 95, "Ca 3d": 3, "the rest": 2}, "shares_within_0.3_eV_of_the_conduction_band_bottom_percent": {"W 5d": 62, "O 2p": 21, "Ca 3d": 13, "the rest": 4}, "shares_of_the_highest_filled_state_percent": {"O 2p": 97, "Ca 3d": 2, "the rest": 2}, "shares_of_the_lowest_empty_state_percent": {"W 5d": 64, "O 2p": 16, "Ca 3d": 15, "the rest": 5}}, "ground_state": {"method": "r²SCAN", "program": "our DFT code", "energy_above_hull_meV_per_atom": 8, "magnetic_order": "none"}, "notes_on_the_results": {"notes": ["The remaining notes are on the crystal's structure and ground state.", "The crystal lies 8 meV per atom above another structure of this formula, one from the Materials Project in space group R-3."]}, "run_times": {"this_property": ["Our DFT code, r²SCAN single point with density of states, 2 runs (20 atoms, 100 k-points, 700-point k-mesh for the density of states): 51 to 56 s each on 16 vCPUs.", "Of these, the runs added for the analysis of the shells used 15 vCPU-minutes.", "Of these, the runs added for the analysis of the band edges used 14 vCPU-minutes."]}}